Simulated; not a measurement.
{"formula": "MgCdTe2", "space_group": "Pmc2_1", "property": "doping limits", "method": {"name": "r²SCAN+rVV10 supercells of the charged native defects, at one k-point, corrected for their size, and set against HSE06's band edges", "program": "VASP 6.6.1, with our DFT code for the band edges and the permittivity, and pydefect 0.10.1 for the correction", "known_error": "Where two crystals' limits differed by 0.75 eV or more, the one with the lower value had reached the higher measured carrier density in 26 of 26 p-type pairs, mostly against three oxides, and 36 of 47 n-type ones, and in wide gaps the limits can be too hopeful by 0.7 eV or more."}, "notes": ["The limits are from vacancies of Mg, Cd and Te; interstitial Mg, Cd and Te; the antisites Te on Mg, Te on Cd, Mg on Te and Cd on Te. Net charges are in brackets, with any spin. With its electrons paired, each is taken at its usual charges, or, if it has none, at growing charges of both signs, up to one that is too great for it, and beyond 4 only as far as its ions' full charges lead. Unpaired electrons are tried where one of those states has a level for them. A listed state needn't be the defect's stable one anywhere in the gap, and at a high charge may include carriers that the host traps beside it. The supercell has 48 atoms, and its images lie 10.9 Å apart. There, at one mean-value k-point, away from Γ, VASP relaxed 70 defect structures with PBEsol, and then, with r²SCAN+rVV10, each defect's best at each charge that it held. A relaxation stops, often at its first step in the second functional, once it is predicted to gain under 4 meV more in the first or 8 meV in the second, and that gain is counted. One that runs out of steps may have up to 50 meV left. The size correction (after Kumagai and Oba) uses a static permittivity of 8.3 to 8.8 by axis.", "A limit is the Fermi level at which the first of these native defects costs nothing, and says nothing of whether a dopant dissolves or is shallow.", "The remaining notes are on the crystal's structure and ground state.", "The gap in r²SCAN+rVV10 is typically 20 to 30% too narrow, by our tests.", "With spin–orbit coupling a gap in r²SCAN+rVV10 is usually too narrow, so it needn't be nearer the real one than the gap without."], "caution": "Some of these results are doubtful; see the notes after them.", "values": {"host_band_gap_eV": 2.42, "p_type_limit_above_valence_band_eV": -0.01, "n_type_limit_below_conduction_band_eV": 0.09, "growth_for_these_limits": "the best for each doping"}, "structure": {"cell": {"a": 4.588, "b": 7.908, "c": 7.498}, "sites": [["Mg", "2a", 0, 0.1665, 0], ["Cd", "2b", 0.5, 0.3332, 0.4986], ["Te", "2a", 0, 0.1639, 0.6283], ["Te", "2b", 0.5, 0.3293, 0.1211]], "relaxed_in": "r²SCAN+rVV10", "starting_structure": "a calculated one from the Alexandria database"}, "ground_state": {"method": "r²SCAN+rVV10", "program": "our DFT code", "energy_above_hull_meV_per_atom": 4, "magnetic_order": "none"}, "notes_on_the_results": {"notes": ["Aligned by the mean electrostatic potential, HSE06's valence-band top lies 0.25 eV below r²SCAN+rVV10's, and its conduction-band bottom 0.11 eV above r²SCAN+rVV10's, whose gap is 2.06 eV with the supercell's settings. These values leave out spin–orbit coupling, which narrows the ground state's gap by 0.25 eV. The chemical potentials are bounded by the crystal's competing phases, calculated in our DFT code with r²SCAN+rVV10 at 0 K. Any lower form of its own formula is ignored. These energies put the crystal 4 meV per atom above its competing phases of other formulas, which is within the functional's error, so it is taken as level with them, which narrows the chemical potentials' range or fixes them.", "p-type limit: −0.01 eV, counted from the valence-band top into the gap, and so inside the band. Only with the Fermi level there would interstitial Mg (2+) cost nothing. In a gap this wide, the error in that edge leaves it open whether p-type doping is hindered. This is with chemical potentials, counted from the elements at 0 K, of −1.97 eV for Mg, −0.95 eV for Cd and −0.09 eV for Te, in equilibrium with solid CdTe from the Materials Project, solid MgTe from the Materials Project and solid MgTe₂ from the Materials Project.", "In that growth, with the Fermi level at the valence-band top, the formation energies, in the order in which the donors would pin it, are 0.02 eV for interstitial Mg (2+), 0.16 eV for interstitial Cd (2+), 0.60 eV for Te on Mg (2+), 0.69 eV for Te on Cd (2+), 0.96 eV for the Te vacancy (2+), 2.45 eV for Mg on Te (4+), 3.42 eV for Cd on Te (4+), 0.92 eV for Te on Mg (+, spin 1/2), 2.77 eV for Cd on Te (3+, spin 1/2), 2.92 eV for Mg on Te (3+, spin 1/2), 0.98 eV for Te on Cd (+, spin 1/2), 2.16 eV for Cd on Te (2+), 1.12 eV for interstitial Cd (+, spin 1/2), 2.94 eV for Mg on Te (2+), 1.67 eV for interstitial Mg (+, spin 1/2), 2.36 eV for the Te vacancy (+, spin 1/2), 3.27 eV for Cd on Te (+, spin 1/2) and 4.27 eV for Mg on Te (+, spin 1/2). Where a defect costs more at a greater charge, by these energies it never takes that charge with the Fermi level in the gap. Interstitial Mg (2+) has 6 Te at 2.94 to 3.35 Å, 1 Cd at 3.12 Å and 2 Mg at 3.24 Å.", "n-type limit: 0.09 eV, counted from the conduction-band bottom into the gap. With the Fermi level there, the Mg vacancy (2−) costs nothing. The mean of this limit and that from DD-RSH-CAM's edge is too near zero to tell whether n-type doping is hindered. This is with chemical potentials, counted from the elements at 0 K, of −1.03 eV for Mg, 0.00 eV for Cd and −1.03 eV for Te, in equilibrium with elemental Cd, solid CdTe from the Materials Project and solid MgTe from the Materials Project.", "In that growth, with the Fermi level at the conduction-band bottom, the formation energies, in the order in which the acceptors would pin it, are −0.17 eV for the Mg vacancy (2−), −0.08 eV for the Cd vacancy (2−), 1.59 eV for the Te vacancy (2−), 3.86 eV for Cd on Te (4−), 3.10 eV for Cd on Te (3−, spin 1/2), 2.22 eV for interstitial Te (2−), 2.39 eV for Cd on Te (2−), 1.28 eV for the Mg vacancy (−, spin 1/2), 4.11 eV for Mg on Te (3−, spin 1/2), 1.39 eV for the Cd vacancy (−, spin 1/2), 6.08 eV for Mg on Te (4−), 3.37 eV for Mg on Te (2−), 1.87 eV for the Te vacancy (−, spin 1/2), 2.30 eV for Cd on Te (−, spin 1/2), 2.42 eV for interstitial Te (−, spin 1/2) and 3.01 eV for Mg on Te (−, spin 1/2). Where a defect costs more at a greater charge, by these energies it never takes that charge with the Fermi level in the gap. For a lower form of Mg on Te (4−) there is only a rough estimate from PBEsol, by which it would pin the Fermi level later. Around the Mg vacancy (2−), its 4 nearest Te (at first 2.78 Å away) move about 0.2 Å inwards.", "HSE06 often falls short in a gap this wide. DD-RSH-CAM, a hybrid whose exact exchange follows the crystal's screening in r²SCAN, puts the band edges 3.0 eV apart, by our DFT code and without spin–orbit coupling. With its edges in place of HSE06's, the same defects would give a p-type limit of 0.22 eV and an n-type limit of 0.40 eV. In our tests on four oxides and nitrides, published n-type limits lay within about 0.2 eV of DD-RSH-CAM's, and three p-type ones between the two hybrids'.", "Te on Mg (4+), Te on Mg (3+), Te on Cd (4+) and Te on Cd (3+) are left out, since each doesn't hold that charge here, and takes electrons from the valence band or from distant atoms. Whether a defect holds a charge was tested only in PBEsol or r²SCAN, so a state that is left out might be held with the Fermi level between r²SCAN's band edge and HSE06's. The p-type limit lies beyond r²SCAN's own band edge, so such a state could pin the Fermi level sooner. A hole or an electron in a wide orbital that is made of a band's own states is taken to move with that band's edge from r²SCAN to HSE06. The formation energies above include that change, which is 0.22 eV for Mg on Te (4−).", "Another form of this crystal is 1 meV per atom lower, so this one may be unstable to a distortion that this supercell can't hold."]}, "run_times": {"this_property": ["Our DFT code, r²SCAN single point, 2 runs (8 atoms): 8 s (45 k-points) and 16 s (144 k-points) on 4 vCPUs (AMD EPYC).", "Our DFT code, r²SCAN single point with band energies, 3 runs (8 atoms): from 9 s (45 k-points, bands at 4 k-points) to 16 s (45 k-points, bands at 48 k-points) on 4 vCPUs (AMD EPYC), summing to 37 s.", "Our DFT code, HSE06 single point with band energies (8 atoms, 45 k-points, bands at 2 k-points): 67 s on 16 vCPUs (AMD EPYC).", "Our DFT code, r²SCAN DFPT Γ-point phonons, permittivity and Born charges with their ground state (8 atoms, 54 k-points, 128-point k-mesh for the density and further k-points of its own for the field's response): 78 s on 16 vCPUs (AMD EPYC).", "pydefect, finite-size charge corrections, 104 runs: 1 to 3 s each on 4 vCPUs, summing to 3.8 min.", "Our DFT code, r²SCAN DFPT permittivity and Born charges with their ground state (8 atoms, 54 k-points, 128-point k-mesh for the density and further k-points of its own for the field's response): 57 s on 16 vCPUs (AMD EPYC).", "Our DFT code, RPA@r²SCAN dielectric matrix at one q-point with its ground state (8 atoms, 2 k-points, 1,135 empty bands, 150 eV screening cutoff): 22 s on 16 vCPUs (AMD EPYC).", "Our DFT code, DD-RSH-CAM single point (8 atoms, 45 k-points): 72 s on 16 vCPUs (AMD EPYC).", "Our DFT code, DD-RSH-CAM's screened stand-in single point with band energies (8 atoms, 45 k-points, bands at 2 k-points): 88 s on 16 vCPUs (AMD EPYC).", "Its runs, timed or not, include those on the perfect crystal, and any on an element, but not those behind its hull of competing phases."]}}